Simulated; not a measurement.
{"material": "amorphous Si₀.₉Al₀.₁O₁.₉₅ on GaSb", "family": "amorphous insulators on silicon, germanium and other cubic channels", "design": {"channel": "GaSb", "host": "Si", "guest": "Al", "share": 0.1, "nitrogen": 0}, "what": "one cell of amorphous Si₀.₉Al₀.₁O₁.₉₅", "formula": "Al4O78Si36", "method": "Quenched from the melt with the learned potential PET-MAD, which also gave the vibrations, and relaxed with its cell in r²SCAN (our DFT code). The gap with vibrations is from one snapshot, so its difference from the gap at rest is noisy. A gap is at Γ. It passes over one filled level for every 20 anions, and up to as many empty ones that are spread over fewer than ten atoms. The optical permittivity is from r²SCAN in VASP.", "check_against_measurements": {"summary": "This method failed its check, against internal photoemission from one group on 12 channels and photoemission from seven groups on silicon. Between channels, a change in the insulator's conduction edge over the channel's valence edge was 0.68 eV off (root mean square), where 0.5 was allowed and predicting no change gives 0.70. A change of insulator was 0.69 eV off for electrons, against 0.64, and 0.87 for holes, against 0.92. Without silica, both were about twice as far off as predicting no change. Against internal photoemission, the conduction edges of insulators other than silica lay 0.5 eV too low on silicon, on average, and 0.5 eV too high on germanium. Barriers for holes were 0.7 eV too high on average, and Al₂O₃'s and HfO₂'s on silicon 0.9 to 2.3 eV too high. Nine of the alloy channels weren't compared, SiGe among them. The channel's gap, which the barrier for electrons subtracts, is unchecked, as are the density, the permittivity and the bonds.", "properties": {}}, "caveats": ["By our own rule, a cell is partly crystallised if its cations' strongest Bragg peak is over half a perfect crystal's. Glassy ones have 0.15 to 0.4 of it, and some lie between.", "The hybrid's gaps of these glasses can miss those of real films by about 2 eV either way. Silica's is 9.9 eV against a measured 8.9 (Afanas'ev and Stesmans, 2000)."], "quench_ps": 13.8, "partly_crystallised": false, "density_g_cm3": 2.26, "optical_permittivity_zz": 2.158, "gap_ev": {"r2scan": 5.411, "hse06": 6.537, "dielectric_dependent_pbe0": 9.549, "dielectric_dependent_pbe0_with_vibrations": 9.176}, "cations": {"Al": {"anions_around": 4.25, "median_bond_angstrom": 1.764}, "Si": {"anions_around": 4.028, "median_bond_angstrom": 1.618}}, "largest_force_left_ev_angstrom": 0.017, "structure_from_learned_potential": {"lattice_angstrom": [[11.996, 0.0, 0.0], [0.0, 11.996, 0.0], [0.0, 0.0, 11.996]], "sites_fractional": [["O", 0.8943, 0.8304, 0.9916], ["O", 0.3084, 0.0173, 0.0833], ["O", 0.4651, 0.2391, 0.8858], ["O", 0.2418, 0.6738, 0.4816], ["O", 0.9047, 0.0997, 0.3207], ["O", 0.4471, 0.407, 0.0243], ["O", 0.7464, 0.651, 0.0314], ["Si", 0.1387, 0.2584, 0.7454], ["O", 0.5644, 0.9141, 0.6361], ["O", 0.4535, 0.0109, 0.4771], ["O", 0.3358, 0.496, 0.6903], ["O", 0.4249, 0.8404, 0.7772], ["O", 0.5365, 0.4412, 0.6064], ["O", 0.3416, 0.7348, 0.0544], ["Si", 0.4777, 0.7347, 0.0529], ["O", 0.5171, 0.6584, 0.1571], ["Si", 0.439, 0.7113, 0.8138], ["Si", 0.2539, 0.7396, 0.9516], ["O", 0.0949, 0.1615, 0.4217], ["O", 0.1461, 0.6593, 0.9728], ["O", 0.232, 0.9464, 0.4465], ["Si", 0.2134, 0.4582, 0.6527], ["Si", 0.4284, 0.3552, 0.1474], ["Si", 0.8829, 0.5738, 0.7658], ["Si", 0.6194, 0.1645, 0.1485], ["O", 0.7225, 0.945, 0.9795], ["Si", 0.5904, 0.9641, 0.9906], ["O", 0.9873, 0.9804, 0.4961], ["O", 0.5618, 0.9826, 0.8591], ["Si", 0.8518, 0.9594, 0.0085], ["Si", 0.0038, 0.3516, 0.0661], ["Si", 0.0517, 0.5697, 0.9447], ["O", 0.8058, 0.5288, 0.4442], ["O", 0.9222, 0.0411, 0.9267], ["O", 0.8348, 0.6863, 0.8279], ["O", 0.2997, 0.3193, 0.1414], ["Al", 0.1753, 0.8657, 0.3321], ["O", 0.2255, 0.3751, 0.5507], ["O", 0.9414, 0.6175, 0.0162], ["O", 0.6445, 0.3739, 0.9627], ["Si", 0.9567, 0.279, 0.5829], ["O", 0.8995, 0.1795, 0.5165], ["Si", 0.786, 0.3395, 0.7699], ["O", 0.0072, 0.5643, 0.8192], ["O", 0.7291, 0.2245, 0.0918], ["Al", 0.197, 0.2584, 0.4683], ["O", 0.0237, 0.5952, 0.4588], ["O", 0.0482, 0.2036, 0.8276], ["O", 0.8909, 0.5733, 0.6338], ["Si", 0.497, 0.9483, 0.7479], ["Si", 0.1905, 0.2898, 0.2172], ["Si", 0.758, 0.3123, 0.9982], ["Al", 0.829, 0.5471, 0.0936], ["O", 0.7431, 0.7107, 0.3329], ["O", 0.9888, 0.2252, 0.0278], ["O", 0.4443, 0.4569, 0.2321], ["O", 0.7873, 0.9176, 0.3078], ["Si", 0.4664, 0.506, 0.7029], ["O", 0.4263, 0.7965, 0.4931], ["O", 0.135, 0.0625, 0.9628], ["Si", 0.9866, 0.8456, 0.4827], ["Si", 0.8085, 0.0366, 0.2528], ["O", 0.0579, 0.7739, 0.5772], ["O", 0.5671, 0.0757, 0.0616], ["O", 0.6255, 0.5355, 0.3092], ["O", 0.9655, 0.3947, 0.5148], ["Si", 0.3221, 0.0382, 0.4224], ["Si", 0.3854, 0.1679, 0.7962], ["O", 0.5123, 0.6926, 0.9269], ["O", 0.4358, 0.0646, 0.7026], ["O", 0.8307, 0.5356, 0.2319], ["O", 0.6676, 0.3064, 0.716], ["O", 0.6858, 0.0999, 0.248], ["Si", 0.5618, 0.3098, 0.631], ["O", 0.2591, 0.2023, 0.7578], ["Si", 0.5036, 0.5729, 0.2642], ["O", 0.1537, 0.3915, 0.7577], ["Si", 0.2379, 0.0485, 0.1944], ["O", 0.2233, 0.319, 0.3402], ["O", 0.4318, 0.6258, 0.3642], ["Si", 0.5139, 0.3624, 0.9187], ["O", 0.2276, 0.8708, 0.9305], ["O", 0.886, 0.3071, 0.6913], ["O", 0.081, 0.2362, 0.6231], ["O", 0.0727, 0.3556, 0.1801], ["O", 0.8078, 0.2668, 0.883], ["Si", 0.7547, 0.8261, 0.3984], ["O", 0.5292, 0.8613, 0.0536], ["O", 0.5692, 0.2218, 0.5302], ["Si", 0.2556, 0.0017, 0.9609], ["O", 0.344, 0.0615, 0.8797], ["Si", 0.119, 0.6581, 0.5358], ["O", 0.1523, 0.9515, 0.2202], ["O", 0.6325, 0.8633, 0.4435], ["O", 0.5039, 0.4492, 0.8191], ["O", 0.8604, 0.3987, 0.0544], ["O", 0.8609, 0.0116, 0.1307], ["O", 0.0653, 0.4434, 0.9885], ["O", 0.4931, 0.6383, 0.7144], ["Si", 0.9774, 0.101, 0.4356], ["Si", 0.0236, 0.1302, 0.9366], ["Si", 0.3469, 0.7207, 0.409], ["Si", 0.8438, 0.7106, 0.9607], ["O", 0.8531, 0.8124, 0.4902], ["Al", 0.449, 0.1452, 0.5683], ["O", 0.4434, 0.2557, 0.6828], ["O", 0.2939, 0.785, 0.306], ["O", 0.315, 0.1559, 0.4976], ["O", 0.8007, 0.4711, 0.8028], ["O", 0.3108, 0.6805, 0.8437], ["O", 0.5218, 0.2558, 0.1734], ["Si", 0.9226, 0.5232, 0.5108], ["Si", 0.7514, 0.5773, 0.3309], ["O", 0.1667, 0.1621, 0.1826], ["O", 0.1406, 0.5707, 0.6366], ["Si", 0.5204, 0.8894, 0.51], ["O", 0.3337, 0.0674, 0.292], ["O", 0.0465, 0.8116, 0.3683]]}, "structure_after_r2scan": {"lattice_angstrom": [[11.727, -0.039, -0.367], [-0.039, 11.812, -0.096], [-0.367, -0.096, 12.57]], "sites_fractional": [["O", 0.8982, 0.8265, 0.9821], ["O", 0.3188, 0.0335, 0.0866], ["O", 0.4697, 0.2418, 0.8811], ["O", 0.2547, 0.6514, 0.4738], ["O", 0.9111, 0.0935, 0.3124], ["O", 0.4406, 0.4032, 0.0176], ["O", 0.7421, 0.6553, 0.025], ["Si", 0.1221, 0.2525, 0.7481], ["O", 0.5543, 0.9048, 0.645], ["O", 0.4532, 0.0093, 0.4874], ["O", 0.3274, 0.4695, 0.7124], ["O", 0.4057, 0.8393, 0.7765], ["O", 0.5276, 0.442, 0.6258], ["O", 0.3463, 0.7381, 0.0572], ["Si", 0.4841, 0.7368, 0.0512], ["O", 0.5279, 0.6611, 0.1525], ["Si", 0.4228, 0.7121, 0.8204], ["Si", 0.2507, 0.7468, 0.9599], ["O", 0.0916, 0.1807, 0.4209], ["O", 0.1412, 0.67, 0.9852], ["O", 0.2322, 0.9483, 0.428], ["Si", 0.2026, 0.452, 0.6555], ["Si", 0.4316, 0.3541, 0.1361], ["Si", 0.8858, 0.5766, 0.7599], ["Si", 0.628, 0.166, 0.1342], ["O", 0.725, 0.9463, 0.9766], ["Si", 0.5913, 0.9654, 0.9834], ["O", 0.0018, 0.9869, 0.4863], ["O", 0.5589, 0.9744, 0.8562], ["Si", 0.8572, 0.9546, 0.0117], ["Si", 0.0117, 0.3614, 0.0676], ["Si", 0.0517, 0.5742, 0.946], ["O", 0.8101, 0.5272, 0.4368], ["O", 0.9232, 0.0439, 0.9408], ["O", 0.824, 0.6794, 0.8253], ["O", 0.3034, 0.3069, 0.1384], ["Al", 0.175, 0.862, 0.318], ["O", 0.2092, 0.3735, 0.5519], ["O", 0.9368, 0.6136, 0.0087], ["O", 0.6487, 0.3806, 0.9726], ["Si", 0.9376, 0.2649, 0.589], ["O", 0.889, 0.1791, 0.4978], ["Si", 0.7851, 0.328, 0.7724], ["O", 0.0126, 0.5755, 0.8216], ["O", 0.742, 0.2215, 0.0842], ["Al", 0.2063, 0.2684, 0.4556], ["O", 0.0264, 0.5831, 0.4667], ["O", 0.0373, 0.2091, 0.8354], ["O", 0.891, 0.5895, 0.6333], ["Si", 0.4865, 0.9418, 0.7485], ["Si", 0.2001, 0.291, 0.2179], ["Si", 0.7658, 0.3158, 0.0002], ["Al", 0.8297, 0.5592, 0.0976], ["O", 0.7195, 0.7107, 0.3503], ["O", 0.9943, 0.2332, 0.0305], ["O", 0.4397, 0.4619, 0.2143], ["O", 0.7771, 0.9144, 0.3091], ["Si", 0.458, 0.5033, 0.7187], ["O", 0.4334, 0.789, 0.4856], ["O", 0.1423, 0.0776, 0.9668], ["Si", 0.9997, 0.8503, 0.4685], ["Si", 0.8115, 0.0251, 0.2464], ["O", 0.0827, 0.7785, 0.5541], ["O", 0.5677, 0.083, 0.0443], ["O", 0.634, 0.5229, 0.2909], ["O", 0.9483, 0.3937, 0.5487], ["Si", 0.3272, 0.0402, 0.4165], ["Si", 0.38, 0.168, 0.7986], ["O", 0.5067, 0.6966, 0.9278], ["O", 0.4229, 0.0597, 0.7066], ["O", 0.8383, 0.5662, 0.2314], ["O", 0.652, 0.3037, 0.742], ["O", 0.6912, 0.0955, 0.2296], ["Si", 0.552, 0.3085, 0.648], ["O", 0.2485, 0.2036, 0.7665], ["Si", 0.5102, 0.5735, 0.2521], ["O", 0.1285, 0.3896, 0.745], ["Si", 0.2476, 0.0484, 0.1931], ["O", 0.241, 0.3252, 0.336], ["O", 0.4463, 0.6244, 0.3521], ["Si", 0.5159, 0.3663, 0.9215], ["O", 0.2296, 0.8801, 0.94], ["O", 0.8538, 0.2646, 0.6855], ["O", 0.0592, 0.214, 0.6351], ["O", 0.085, 0.3661, 0.1787], ["O", 0.8142, 0.2745, 0.8897], ["Si", 0.7527, 0.831, 0.404], ["O", 0.5358, 0.8656, 0.0514], ["O", 0.5644, 0.2198, 0.5518], ["Si", 0.2626, 0.0129, 0.967], ["O", 0.3472, 0.0648, 0.8843], ["Si", 0.1329, 0.6522, 0.5299], ["O", 0.1672, 0.9416, 0.2047], ["O", 0.6425, 0.8782, 0.4634], ["O", 0.5097, 0.4603, 0.8321], ["O", 0.8668, 0.4069, 0.0623], ["O", 0.8668, 0.988, 0.1358], ["O", 0.0711, 0.4468, 0.9877], ["O", 0.4704, 0.6394, 0.7229], ["Si", 0.9787, 0.1072, 0.4283], ["Si", 0.0237, 0.138, 0.9415], ["Si", 0.3529, 0.7076, 0.4024], ["Si", 0.838, 0.7067, 0.9524], ["O", 0.8655, 0.8152, 0.4827], ["Al", 0.442, 0.1406, 0.5795], ["O", 0.4307, 0.2522, 0.6876], ["O", 0.2873, 0.7692, 0.3064], ["O", 0.3166, 0.1586, 0.4903], ["O", 0.8158, 0.4616, 0.7835], ["O", 0.2955, 0.6822, 0.8548], ["O", 0.5342, 0.2612, 0.1621], ["Si", 0.9195, 0.524, 0.5207], ["Si", 0.755, 0.5814, 0.3282], ["O", 0.167, 0.1594, 0.1952], ["O", 0.153, 0.5785, 0.6372], ["Si", 0.5233, 0.8873, 0.5179], ["O", 0.3461, 0.0661, 0.2934], ["O", 0.0419, 0.8167, 0.3533]]}, "run_times": ["r²SCAN and HSE06 on the channel's crystal in our DFT code (8 atoms): 64 s on 16 vCPUs (AMD EPYC).", "melt, quench and vibrations of the glass with PET-MAD, 6 runs (118 atoms): 2,426 to 2,746 s each on 4 vCPUs (AMD EPYC).", "r²SCAN relaxation of the glass in our DFT code, 6 runs (118 atoms): 82 to 181 s each on 16 vCPUs (AMD EPYC, Intel Xeon).", "levels of the glass in our DFT code, once with HSE06 and twice with dielectric-dependent PBE0, 6 runs (118 atoms): 219 to 574 s each on 16 vCPUs (AMD EPYC, Intel Xeon).", "melt and quench of the insulator on the channel with PET-MAD, 10 runs (277 atoms): 656 to 2,499 s each on 16 vCPUs (AMD EPYC, Intel Xeon).", "r²SCAN relaxation of the stack in our DFT code, 10 runs (277 atoms): 519 to 1,023 s each on 16 vCPUs (Intel Xeon)."]}